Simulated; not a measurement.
{"formula": "PtP2O7", "space_group": "P-1", "property": "electronic permittivity and Born charges", "method": {"name": "HSE06 perturbation theory, with the ions held, on the structure from r²SCAN", "program": "dft", "known_error": "In our tests of HSE06 on 19 crystals without moments, the electronic permittivity was typically 2% from the measured one, and at worst 35% too low."}, "notes": ["The indices and the reflectance, at normal incidence, hold well below the gap and above the vibrations, and the polarisability is by Clausius and Mossotti's relation. A single permittivity is a mean over directions, and the single index and the reflectance follow from the mean electronic permittivity. The principal indices are listed lowest first, and the birefringence is their spread.", "Tensors have x along a and y in the plane of a and b, and a Born tensor is that of the atom at its site's listed position, with a row for each direction of the field. An element's sites are numbered in the structure's order.", "The structure's stability wasn't tested in HSE06.", "The values leave out spin–orbit coupling.", "The remaining notes are on the crystal's structure and ground state.", "In our tests on compounds of Rh, Ir, Pd, Pt or Au with oxygen or a halogen, the gap in r²SCAN was typically 30 to 50% narrower than HSE06's, which may itself be too wide."], "structure": {"cell": {"a": 4.744, "b": 6.844, "c": 7.981, "alpha": 91.67, "beta": 91.98, "gamma": 107.39}, "sites": [["Pt", "1a", 0, 0, 0], ["Pt", "1h", 0.5, 0.5, 0.5], ["P", "2i", 0.0436, 0.6476, 0.2674], ["P", "2i", 0.3832, 0.7496, 0.8117], ["O", "2i", 0.107, 0.3271, 0.571], ["O", "2i", 0.1435, 0.8393, 0.1673], ["O", "2i", 0.18, 0.5245, 0.8514], ["O", "2i", 0.1957, 0.8958, 0.815], ["O", "2i", 0.323, 0.5843, 0.2967], ["O", "2i", 0.3767, 0.2216, 0.0497], ["O", "2i", 0.481, 0.7484, 0.6312]], "relaxed_in": "r²SCAN", "starting_structure": "a calculated one from the Open Quantum Materials Database"}, "values": {"electronic_permittivity": 3.48, "refractive_index": 1.87, "principal_refractive_indices": [1.781, 1.871, 1.941], "birefringence": 0.16, "reflectance_below_the_gap": 0.091, "electronic_polarisability_Å3_per_formula_unit": 13.3, "electronic_permittivity_tensor": [[3.65, -0.22, -0.06], [-0.22, 3.27, 0.05], [-0.06, 0.05, 3.52]], "born_charges_e": [{"site": "Pt1", "mean": 3.76, "tensor": [[4.01, -0.28, 0.09], [-0.31, 3.76, 0.06], [0.18, 0.06, 3.53]]}, {"site": "Pt2", "mean": 3.41, "tensor": [[3.87, -0.41, -0.03], [-0.25, 2.36, 0.21], [-0.4, 0.47, 4.0]]}, {"site": "P1", "mean": 4.5, "tensor": [[4.64, -0.62, -0.6], [0.51, 4.53, -0.86], [0.42, -1.2, 4.34]]}, {"site": "P2", "mean": 4.4, "tensor": [[4.95, -0.5, 0.44], [-0.15, 3.88, 1.69], [-0.66, 1.08, 4.38]]}, {"site": "O1", "mean": -1.61, "tensor": [[-2.14, -0.34, 1.25], [-0.56, -0.89, 0.51], [0.91, 0.34, -1.81]]}, {"site": "O2", "mean": -1.92, "tensor": [[-0.94, 0.61, -0.42], [-0.01, -2.72, 1.53], [-0.12, 1.78, -2.09]]}, {"site": "O3", "mean": -1.9, "tensor": [[-1.5, -0.74, -0.14], [-0.83, -2.76, -0.48], [-0.23, -0.6, -1.43]]}, {"site": "O4", "mean": -1.79, "tensor": [[-2.56, 1.22, 0.49], [1.18, -1.6, -0.58], [1.19, -0.96, -1.21]]}, {"site": "O5", "mean": -1.82, "tensor": [[-2.86, 0.75, -0.77], [0.69, -1.01, 0.48], [-1.42, 0.61, -1.6]]}, {"site": "O6", "mean": -1.69, "tensor": [[-2.31, -0.5, -1.19], [-1.02, -1.18, -0.99], [-0.81, -0.41, -1.57]]}, {"site": "O7", "mean": -1.76, "tensor": [[-1.21, 0.46, 0.92], [0.47, -1.3, -1.43], [0.83, -0.9, -2.78]]}]}, "ground_state": {"method": "r²SCAN", "program": "dft", "energy_above_hull_meV_per_atom": 0, "magnetic_order": "none"}, "run_times": {"this_property": ["HSE06 single point (20 atoms, 24 k-points): 24 s on 16 vCPUs (Intel Xeon).", "HSE06 DFPT permittivity and Born charges with their ground state (20 atoms, 24 k-points, further k-points of its own for the field's response): 2.5 min on 16 vCPUs (Intel Xeon).", "Together these used 46 vCPU-minutes."]}}